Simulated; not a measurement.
{"formula": "LaCo8P5", "space_group": "Pmmn", "property": "magnetic moments under pressure", "method": {"name": "r²SCAN, from cells of slightly less and more volume with the shape and atoms relaxed, at 0 K", "program": "dft", "known_error": "In our tests of r²SCAN on three strongly magnetic metals, the net moment's fall with pressure was within 12% of the measured one in two of them, but three times too small in YFe₂, and in 29 crystals whose d ln m/d ln V was 1 or more, another meta-GGA found no magnetic order in half, and typically differed by a factor of two in the rest."}, "notes": ["The remaining notes are on the crystal's structure and ground state.", "r²SCAN puts the magnetic metals Cr, Fe and Co too low in energy beside many of their compounds, so one that has been made can seem unstable, most of all where that element is among its competing phases.", "r²SCAN can give a metal moments that are too large, or that the real one lacks, and can choose the wrong order."], "structure": {"origin_choice": 2, "cell": {"a": 3.585, "b": 10.375, "c": 9.219}, "sites": [["La", "2a", 0.25, 0.25, 0.1756], ["Co", "2a", 0.25, 0.25, 0.8437], ["Co", "2b", 0.25, 0.75, 0.5438], ["Co", "4e", 0.25, 0.0064, 0.8901], ["Co", "4e", 0.25, 0.0817, 0.4812], ["Co", "4e", 0.25, 0.6048, 0.3029], ["P", "2a", 0.25, 0.25, 0.6107], ["P", "4e", 0.25, 0.5592, 0.6607], ["P", "4e", 0.25, 0.6306, 0.0672]], "relaxed_in": "r²SCAN", "starting_structure": "a measured one from the Crystallography Open Database"}, "values": {"log_moment_slope_with_log_volume": 2.48, "hydrostatic_bulk_modulus_GPa": 183}, "ground_state": {"method": "r²SCAN", "program": "dft", "energy_above_hull_meV_per_atom": 13, "magnetic_order": "antiferromagnetic"}, "notes_on_the_results": {"notes": ["With 2% less and more volume (steps of 0.02 in ln V), and the shape and atoms relaxed, in the same magnetic order, the pressure changes by +3.82 and −3.48 GPa, which is a bulk modulus of 183 GPa. Each 1% of volume changes a by 0.37%, b by 0.37% and c by 0.27%.", "The integral of the spin density's size, which is 0.49 μB per atom, changes by −5.08% when squeezed and by +4.85% when stretched, so d ln m/d ln V is 2.48."]}, "run_times": {"this_property": ["r²SCAN relaxation in a fixed cell, 6 runs (56 atoms, 132 k-points, spin-polarised): from 3.3 min (2 steps) to 6.5 min (5 steps) on 16 vCPUs (AMD EPYC), summing to 29 min."]}}